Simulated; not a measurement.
{"formula": "Zr(SeO3)2", "space_group": "P2_1/c", "property": "electric field gradients and quadrupole couplings", "method": {"name": "r²SCAN", "program": "dft", "known_error": "In our tests on 74 crystals, 83 quadrupole couplings of various elements lay typically 10% from the measured ones, and within 25% four times in five, though small ones can be far off."}, "notes": ["The gradients are for atoms at rest. Vzz is the tensor's principal value of largest size. A coupling is the size of eQVzz/h, for the isotope's tabulated quadrupole moment Q (Stone, IAEA, INDC(NDS)-0833, 2021). A site's number counts its element's sites in the structure's order.", "The remaining notes are on the crystal's structure and ground state.", "The gap in r²SCAN is typically 20 to 30% too narrow, by our tests."], "caution": "Some of these results are doubtful; see the notes after them.", "values": {"sites": {"Zr": {"Vzz_1e21_V_per_m2": 2.24, "asymmetry": 0.89, "isotope": "91Zr", "quadrupole_coupling_size_MHz": 9.54, "highest_NQR_line_MHz": 2.57}, "Se": {"Vzz_1e21_V_per_m2": -36.0, "asymmetry": 0.07}, "O1": {"Vzz_1e21_V_per_m2": 13.7, "asymmetry": 0.06, "Vzz_axis": "towards a neighbouring Se", "isotope": "17O", "quadrupole_coupling_size_MHz": 8.46, "highest_NQR_line_MHz": 2.54}, "O2": {"Vzz_1e21_V_per_m2": 13.5, "asymmetry": 0.06, "Vzz_axis": "towards a neighbouring Se", "isotope": "17O", "quadrupole_coupling_size_MHz": 8.39, "highest_NQR_line_MHz": 2.51}, "O3": {"Vzz_1e21_V_per_m2": 13.6, "asymmetry": 0.08, "Vzz_axis": "towards a neighbouring Se", "isotope": "17O", "quadrupole_coupling_size_MHz": 8.41, "highest_NQR_line_MHz": 2.52}}}, "structure": {"cell": {"a": 5.002, "b": 8.705, "c": 7.029, "beta": 110.5}, "sites": [["Zr", "2a", 0, 0, 0], ["Se", "4e", 0.349, 0.1318, 0.662], ["O", "4e", 0.108, 0.0411, 0.7421], ["O", "4e", 0.2375, 0.1832, 0.156], ["O", "4e", 0.3604, 0.641, 0.6215]], "relaxed_in": "r²SCAN", "starting_structure": "a guess, made by putting other elements into another crystal's structure, and relaxing or resizing it with learned potentials"}, "ground_state": {"method": "r²SCAN", "program": "dft", "energy_above_hull_meV_per_atom": 0, "magnetic_order": "none"}, "notes_on_the_results": {"notes": ["By Löwdin's projections, O1's p orbital along the axis of Vzz holds 1.41 electrons, and the two across it 1.79 each on average; O2's p orbital along the axis of Vzz holds 1.41 electrons, and the two across it 1.79 each on average; O3's p orbital along the axis of Vzz holds 1.41 electrons, and the two across it 1.78 each on average. These counts move charge from anions to cations, so they compare only between sites with like neighbours, and to about 0.03 electron. In our tests such counts followed large changes of a gradient, but not always those of about 10%.", "Where the asymmetry is near 1, Vzz's sign and axis say little."]}, "run_times": {"this_property": ["r²SCAN single point with electric field gradients (18 atoms, 144 k-points): 8 s on 16 vCPUs (AMD EPYC).", "r²SCAN single point (18 atoms, 144 k-points): 9 s on 16 vCPUs (AMD EPYC).", "Together these used 4.5 vCPU-minutes."]}}